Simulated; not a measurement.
{"formula": "FeBrO2", "space_group": "P2/c", "property": "magnetic ground state among collinear orders", "method": {"name": "r²SCAN+U (U = 2.5 eV on Fe)", "program": "dft", "known_error": "On oxides and halides with a U in our tests, it told rightly whether a magnet has a net moment or is an antiferromagnet in 158 of 184, missed measured ordered moments by 0.3 μB on average, and gave an order to 10 of 11 that really have none. Its competing phases and elements may have used any of our builds. Put on one zero, their energies agreed within 0.13 meV per atom in nine of ten, but about one magnetic run in fifty ended in another state."}, "notes": ["The moments are spins alone, and a site's is that within a sphere whose radius is about 0.4 of its atom's shortest bond.", "The crystal's structure is within 0.1 Å of space group C2/m.", "In our tests on oxides, the gap in r²SCAN with a U missed measured ones by 0.5 eV on average, and was about as often too wide as too narrow."], "caution": "Some of these results are doubtful; see the notes after them.", "structure": {"cell": {"a": 6.418, "b": 3.264, "c": 5.567, "beta": 114.56}, "sites": [["Fe", "2e", 0, 0.2461, 0.25], ["Br", "2f", 0.5, 0.2511, 0.25], ["O", "4g", 0.1584, 0.253, 0.9885]], "relaxed_in": "r²SCAN+U (U = 2.5 eV on Fe)", "starting_structure": "a calculated one from the Alexandria database"}, "values": {"magnetic_order": "antiferromagnetic", "kind_of_order_is_decided_in_this_method": true, "net_moment_μB_per_formula_unit": 0.0, "site_moments_μB": {"Fe": [4.0, -4.0], "O": [0.09, -0.09]}, "list_of_orders": [{"order": "the ground state's order (spins opposed in half of the Fe–Fe pairs at 3.22 Å, all at 3.25 Å, none at 5.57 Å and all at 6.43 Å)", "energy_meV_per_magnetic_atom": -51}, {"order": "spins opposed in half of the Fe–Fe pairs at 3.22 Å, all at 3.25 Å, all at 5.57 Å and none at 6.43 Å", "energy_meV_per_magnetic_atom": -50}, {"order": "spins opposed in half of the Fe–Fe pairs at 3.22 Å, all at 3.25 Å, none at 5.57 Å and none at 6.43 Å", "energy_meV_per_magnetic_atom": -40}, {"order": "spins opposed in half of the Fe–Fe pairs at 3.22 Å, all at 3.25 Å, all at 5.57 Å and all at 6.43 Å", "energy_meV_per_magnetic_atom": -38}, {"order": "spins opposed in all of the Fe–Fe pairs at 3.22 Å, none at 3.25 Å, none at 5.57 Å and none at 6.43 Å", "energy_meV_per_magnetic_atom": -27}, {"order": "parallel spins", "energy_meV_per_magnetic_atom": 0}]}, "ground_state": {"method": "r²SCAN+U", "program": "dft", "energy_above_hull_meV_per_atom": 258}, "notes_on_the_results": {"notes": ["By their coarse meshes of k-points, the list's energies can be several meV off.", "The crystal's relaxation began in space group R-3m with 4 atoms in the primitive cell, and didn't keep that symmetry.", "Spins are parallel out to 3.21 Å, and opposed in all of the Fe–Fe pairs at 3.24 Å and in all at 3.26 Å. The spins form (110) layers 1.4 Å apart, two up and two down.", "This is the lowest state found from 14 collinear starts. The list's distances and energies, per Fe, are from rougher runs with fewer k-points, on the structure relaxed from parallel spins. With the two compared states relaxed and with the full k-points, this state lies 55 meV per Fe below parallel spins. The list leaves out further states, from −26 up.", "The electrons with a U may settle in several states, and this is the lowest that a search found in this cell."]}}